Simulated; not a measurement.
{"formula": "OsB2", "space_group": "Pmmn", "property": "relaxed structure and ground state", "method": {"name": "revPBE", "program": "dft", "in_general": "The crystal is relaxed with density functional theory in a plane-wave PAW code, using revPBE, a GGA functional, with spin. DFT starts from a learned potential's guess (PET-MAD or PET-OMat) where that lies near the starting structure, and from the starting structure too where the guess goes far. A few collinear magnetic orders are tried wherever a moment survives, and the relaxation keeps the starting symmetry unless such an order lowers it. All this is at 0 K, for perfectly ordered crystals, without zero-point energy, spin–orbit coupling, a Hubbard U or long-range dispersion forces."}, "structure": {"origin_choice": 2, "cell": {"a": 2.896, "b": 4.711, "c": 4.102}, "sites": [["Os", "2a", 0.25, 0.25, 0.1552], ["B", "4e", 0.25, 0.0559, 0.6381]], "relaxed_in": "revPBE", "starting_structure": "a measured one from the Crystallography Open Database", "before_relaxation": {"space_group": "Pmmn", "origin_choice": 2, "cell": {"a": 2.872, "b": 4.684, "c": 4.076}, "sites": [["Os", "2a", 0.25, 0.25, 0.1535], ["B", "4e", 0.25, 0.058, 0.632]]}}, "values": {"volume_Å3_per_atom": 9.33, "density_g_per_cm3": 12.57, "formation_energy_eV_per_atom": -0.211, "band_gap_eV": 0.0, "magnetic_order": "none"}, "measured": ["Measured at an unlisted temperature: a = 2.872 Å, b = 4.684 Å and c = 4.076 Å (Acta Chemica Scandinavica, 1963; COD 1510804). The relaxed volume is 2.1% larger. In the measured cell, the relaxed fractional coordinates put every atom within 0.03 Å of its measured place."], "notes_on_the_results": {"notes": ["Relaxed OsB₂: space group Pmmn, 6 atoms in the primitive cell, 9.33 Å³ per atom, 12.57 g/cm³", "Neighbours: Os has 8 B (2 at 2.18, 4 at 2.21 and 2 at 2.31 Å) and 6 Os (2 at 2.90 and 4 at 3.04 Å). B has 3 B (1 at 1.83 and 2 at 1.91 Å) and 4 Os (1 at 2.18, 2 at 2.21 and 1 at 2.31 Å).", "Formation energy: −0.211 eV per atom, from hcp Os (space group P6_3/mmc) and α-rhombohedral B (space group R-3m).", "Magnetism: no moments. No lower state came from starting with parallel spins.", "Band gap (revPBE): none, so it is a metal. The density of states at the Fermi level, averaged over about 0.1 eV, is 0.21 per eV per atom."]}, "run_times": {"this_calculation": ["revPBE single point, 5 runs (6 atoms): from 4 s (160 k-points, spin-polarised) to 6 s (1,584 k-points) on 4 vCPUs (AMD EPYC), summing to 23 s.", "revPBE relaxation (6 atoms, 672 k-points, 6 steps): 8 s on 4 vCPUs (AMD EPYC).", "revPBE relaxation (6 atoms, 1,584 k-points, 4 steps): 4 s on 16 vCPUs (AMD EPYC).", "revPBE single point with band energies (6 atoms, 756 k-points, bands at 584 k-points): 7 s on 4 vCPUs (AMD EPYC).", "Together these used 3.6 vCPU-minutes."]}}